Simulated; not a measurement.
{"formula": "Lu", "space_group": "P6_3/mmc", "property": "Bader charges", "method": {"name": "r²SCAN, with Bader's analysis of an all-electron density by linearised augmented plane waves (LAPW), on the structure that was relaxed by PAW", "program": "The DFT code, after a first analysis in the DFT code", "known_error": "LAPW is used since a first analysis by PAW showed a very flat density between the atoms. There a small change of the density can create, remove or multiply the electrons outside the atoms, and the DFT code warns that even a small error or strain can change an atom's charge by over 1 e. We give no figure for LAPW's own error, and these values are for one functional, one volume and one k-mesh, and for its default basis. A larger basis can still change or remove a faint maximum."}, "notes": ["A Bader charge is not an oxidation state: in a salt it's usually smaller, and in an alloy it also counts how the atoms share the space.", "Our own script averages the atoms' charges, and gives any maximum of the density on a bond between two like atoms of a non-metal or metalloid to those atoms.", "Electrons between the atoms, as in an electride, count as an atom's unless the density has a maximum there.", "The remaining notes are on the crystal's structure and ground state.", "r²SCAN can give a metal moments that are too large, or that the real one lacks, and can choose the wrong order."], "structure": {"cell": {"a": 3.475, "c": 5.603}, "sites": [["Lu", "2c", "1/3", "2/3", 0.25]], "relaxed_in": "r²SCAN", "starting_structure": "a measured one from the Crystallography Open Database"}, "values": {"mean_charges_e": {"Lu": 0.02}, "mean_basin_volumes_Å3": {"Lu": 29.1}, "electrons_outside_the_atoms_per_formula_unit": 0.02}, "ground_state": {"method": "r²SCAN", "program": "dft", "energy_above_hull_meV_per_atom": 0, "magnetic_order": "ferromagnetic"}, "notes_on_the_results": {"notes": ["The density has maxima away from the nuclei, whose 0.02 electrons per formula unit belong to no atom.", "Those maxima are faint: on the way to a nearby nucleus the density falls by at most 0.0067%. The charges of a formula unit's atoms add up to the electrons outside the atoms, and so depend on them too.", "A run by PAW on the same build, with a cutoff of 700 eV, has 0.01 electrons per formula unit outside the atoms, and the same charges within 0.01 e.", "The LAPW run was spin-polarised, and its cell of 2 atoms ended with an absolute magnetisation of 1.18 μB, for the first analysis's 1.18."]}, "run_times": {"this_property": ["r²SCAN single point with Bader charges (2 atoms, 4,332 k-points, spin-polarised): 69 s on 4 vCPUs (AMD EPYC).", "r²SCAN all-electron LAPW single point with Bader charges (2 atoms, 4,332 k-points, spin-polarised): 78 s on 4 vCPUs (Intel Xeon).", "r²SCAN single point with Bader charges (2 atoms, 4,332 k-points, spin-polarised, 700 eV cutoff): 95 s on 4 vCPUs (Intel Xeon).", "Together these used 16 vCPU-minutes."]}}